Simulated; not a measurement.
{"formula": "Sr2CoSbO6", "space_group": "P2_1/c", "property": "relaxed structure and formation energy", "method": {"name": "r²SCAN+U (U = 2.3 eV on Co)", "program": "dft", "known_error": "On oxides and halides with a U in our tests, it missed measured formation enthalpies by 0.03 eV per atom and volumes by 1% on average. Its competing phases and elements may have used one too. Put on one zero, their energies agreed within 0.13 meV per atom in nine of ten, but about one magnetic run in fifty ended in another state."}, "notes": ["A learned potential took the relaxation's first steps, and DFT finished it. No distortion of lower symmetry was looked for, except any that an order of spins or orbitals brings, so the crystal may be unstable against one.", "The values with spin–orbit coupling rest on a further run, with no atom moved and the spins started along c. All the others leave it out.", "The hull is built from a list of measured and predicted phases of these elements, in the same method. Most of those were relaxed by a learned potential and then loosely by DFT, which in a few left the potential's cell as it was.", "The energies of the metals with a U, and of O₂, F₂ and Cl₂, each have a shift that is fitted to measured formation enthalpies.", "A label such as O1 counts that element's sites, in the structure's order.", "The formation energy is relative to fcc Sr (ferromagnetic in r²SCAN, unlike the real metal; the moments lower that metal by about 8 meV per Sr atom), Co's fitted energy, rhombohedral Sb and O₂'s fitted energy.", "The relaxed crystal is itself among the listed phases, one from the Materials Project.", "In our tests on oxides, the gap in r²SCAN with a U missed measured ones by 0.5 eV on average, and was about as often too wide as too narrow.", "r²SCAN+U can choose the wrong magnetic order, or give one to a crystal that really has none."], "caution": "Some of these results are doubtful; see the notes after them.", "structure": {"cell": {"a": 5.679, "b": 5.649, "c": 9.551, "beta": 126.07}, "sites": [["Sr", "4e", 0.2517, 0.0101, 0.7502], ["Co", "2a", 0, 0, 0], ["Sb", "2d", 0.5, 0, 0.5], ["O", "4e", 0.1949, 0.0033, 0.2434], ["O", "4e", 0.2681, 0.7303, 0.0261], ["O", "4e", 0.2971, 0.2404, 0.026]], "relaxed_in": "r²SCAN+U (U = 2.3 eV on Co)", "before_relaxation": {"source": "a calculated one from the Alexandria database", "space_group": "P2_1/c", "cell": {"a": 5.741, "b": 5.729, "c": 9.645, "beta": 125.99}, "sites": [["Sr", "4e", 0.2524, 0.0211, 0.7501], ["Co", "2a", 0, 0, 0], ["Sb", "2d", 0.5, 0, 0.5], ["O", "4e", 0.1887, 0.0073, 0.2414], ["O", "4e", 0.2585, 0.7165, 0.0286], ["O", "4e", 0.3134, 0.2286, 0.0286]]}}, "values": {"formation_energy_eV_per_atom": -2.288, "energy_above_hull_meV_per_atom": 5, "band_gap_eV": 1.6, "gap_is_direct": false, "least_direct_gap_eV": 1.63, "density_g_per_cm3": 6.06, "volume_Å3_per_atom": 12.38, "magnetic_order": "antiferromagnetic", "kind_of_order_is_decided_in_this_method": false, "net_moment_μB_per_formula_unit": 0.0, "formation_energy_with_spin_orbit_eV_per_atom": -2.284, "band_gap_with_spin_orbit_eV": 1.58, "dimensions_of_bonding": 3, "is_polar": false, "nearest_neighbours_Å": {"Co–O": 1.9, "Sb–O": 1.97, "Sr–O": 2.57}, "neighbours": {"Sr": "12 O at 2.57 to 3.11 Å [SrO₁₂ cuboctahedron]", "Co": "6 O (2 at 1.90 and 4 at 2.06 Å) [CoO₆ octahedron]", "Sb": "6 O (4 at 1.97 and 2 at 2.00 Å) [SbO₆ octahedron]", "O1": "1 Co at 1.90 Å, 1 Sb at 2.00 Å (Co–O–Sb 164°) and 4 Sr at 2.57 to 3.11 Å", "O2": "1 Sb at 1.97 Å, 1 Co at 2.06 Å (Sb–O–Co 167°) and 4 Sr at 2.58 to 3.03 Å", "O3": "1 Sb at 1.97 Å, 1 Co at 2.06 Å (Sb–O–Co 167°) and 4 Sr at 2.59 to 3.05 Å"}, "shortest_distances_of_other_pairs_Å": {"Sr–Sb": 3.37, "Sr–Co": 3.37, "Sr–Sr": 3.86, "Co–Sb": 3.86}, "lowest_mixture_of_other_formulas": [{"formula": "Sr2Sb2O7", "space_group": "Imma", "share_of_atoms": 0.412, "formation_energy_eV_per_atom": -2.429, "structure_is_from": "the Materials Project"}, {"formula": "SrCo2O4", "space_group": "Pmmn", "share_of_atoms": 0.35, "formation_energy_eV_per_atom": -1.83, "structure_is_by_analogy": true}, {"formula": "Sr6Sb2O11", "space_group": "P1", "share_of_atoms": 0.237, "formation_energy_eV_per_atom": -2.74, "structure_is_by_analogy": true}], "energy_above_that_mixture_meV_per_atom": 5}, "notes_on_the_results": {"notes": ["Through its 12 O, Sr shares faces with 6 Sr, 4 Co and 4 Sb, and corners with 12 Sr. Through its 6 O, Co shares faces with 8 Sr, and corners with 6 Sb. Through its 6 O, Sb shares faces with 8 Sr, and corners with 6 Co.", "Another structure of this formula, one from the Materials Project in space group C2/m, is level with the crystal, and has nearly the same volume.", "Occupations of the d shells' natural orbitals, out of 1 for each spin, with U = 2.3 eV on Co: Co, majority 1.00 × 3, 0.99, 0.98 and minority 1.00, 0.36, 0.19, 0.17 × 2.", "The electrons with a U may settle in several states, and this is the lowest that a search found in this cell.", "The band gap is indirect, from Γ to the zone-boundary point k = (0.5, 0, 0). The least direct gap lies at the zone-boundary point k = (0, 0, 0.5). Here k is in the reciprocal axes of the conventional cell."]}, "run_times": {"relaxation_and_ground_state": ["The learned potential PET-OMat, first guess at the structure, which DFT may not use (20 atoms): 13 s on 4 vCPUs (AMD EPYC).", "r²SCAN+U single point, 6 runs (20 atoms): from 15 s (72 k-points, light settings) to 23 s (36 k-points, spin-polarised) on 4 vCPUs (AMD EPYC), summing to 1.9 min.", "r²SCAN+U single point, 12 runs (spin-polarised): from 11 s (20 atoms, 72 k-points, light settings) to 30 s (40 atoms, 36 k-points, light settings) on 16 vCPUs (AMD EPYC), summing to 4.2 min.", "r²SCAN+U search for the lowest filling of the orbitals, 2 runs (20 atoms, 12 k-points, spin-polarised, light settings): 19 to 46 s each on 4 vCPUs (AMD EPYC).", "r²SCAN+U relaxation, 6 runs (20 atoms): from 24 s (72 k-points, 11 steps) to 37 s (150 k-points, spin-polarised, 2 steps) on 16 vCPUs (AMD EPYC), summing to 3.0 min.", "r²SCAN+U single point with band energies, 4 runs (20 atoms, spin-polarised): from 11 s (24 k-points, bands at 10 k-points) to 65 s (150 k-points, bands at 147 k-points) on 16 vCPUs (AMD EPYC), summing to 2.3 min.", "r²SCAN+U+SOC single point with band energies (20 atoms, 24 k-points, bands at 10 k-points): 81 s on 16 vCPUs (AMD EPYC).", "Together these used 3.1 vCPU-hours."]}}